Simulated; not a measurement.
{"formula": "Bi4V2O11", "space_group": "P1", "property": "band gap under pressure", "method": {"name": "r²SCAN, from cells of slightly less and more volume with the shape and atoms relaxed, at 0 K", "program": "dft", "known_error": "In our tests of r²SCAN on nine mostly stiff crystals without moments, the gap's dE/d ln V was on average 1.0 eV from the measured one and its dE/dP 7 meV per GPa, though a soft crystal's error per GPa can be many times that."}, "notes": ["The slopes leave out spin–orbit coupling, which can change them.", "The remaining notes are on the crystal's structure and ground state.", "With spin–orbit coupling a gap in r²SCAN is usually too narrow, so it needn't be nearer the real one than the gap without."], "caution": "Some of these results are doubtful; see the notes after them.", "values": {"gap_slope_with_pressure_meV_per_GPa": -70.2, "gap_slope_with_log_volume_eV": 1.85, "least_direct_gap_slope_with_log_volume_eV": null, "hydrostatic_bulk_modulus_GPa": 26.3}, "structure": {"cell": {"a": 5.711, "b": 6.886, "c": 8.475, "alpha": 76.56, "beta": 75.04, "gamma": 69.87}, "sites": [["Bi", "1a", 0, 0, 0], ["Bi", "1a", 0.0736, 0.4235, 0.6472], ["Bi", "1a", 0.579, 0.604, 0.3436], ["Bi", "1a", 0.9062, -0.0051, 0.5398], ["V", "1a", 0.4451, 0.1384, 0.2945], ["V", "1a", 0.5839, 0.8214, 0.9024], ["O", "1a", 0.0208, 0.059, 0.7404], ["O", "1a", 0.1744, 0.0928, 0.2877], ["O", "1a", 0.217, 0.6985, 0.5122], ["O", "1a", 0.3456, 0.7186, 0.011], ["O", "1a", 0.4012, 0.297, 0.4414], ["O", "1a", 0.4439, 0.0746, 0.8564], ["O", "1a", 0.5894, 0.2403, 0.1142], ["O", "1a", 0.659, 0.8958, 0.3561], ["O", "1a", 0.7524, 0.7292, 0.7172], ["O", "1a", 0.7974, 0.7762, 0.0321], ["O", "1a", 0.8289, 0.4218, 0.5027]], "relaxed_in": "r²SCAN", "starting_structure": "a calculated one from the Alexandria database"}, "ground_state": {"method": "r²SCAN", "program": "dft", "energy_above_hull_meV_per_atom": 80, "band_gap_eV": 3.19, "band_gap_with_spin_orbit_eV": 2.89, "magnetic_order": "none"}, "notes_on_the_results": {"notes": ["With 2% less and more volume (steps of 0.02 in ln V), and the shape and atoms relaxed, the pressure changes by +0.57 and −0.48 GPa, which is a bulk modulus of 26.3 GPa. Each 1% of volume changes a by 0.23%, b by 0.38% and c by 0.51%, and the angles too.", "The r²SCAN gap changes by −38 meV when squeezed and by +36 meV when stretched, so dE/d ln V is 1.85 eV and dE/dP is −70.2 meV per GPa.", "The least direct gap changes by −46 meV when squeezed and by +33 meV when stretched. Those make no single slope. The squeezed side alone gives a dE/d ln V of 2.28 eV and the stretched side 1.64, and neither counts as a result.", "The remaining notes are on the crystal's structure and ground state.", "Such an estimate is often off by about 10 meV per atom. The estimate rests on a structure that a learned potential relaxed, and DFT didn't.", "Another structure of this formula, one from the Materials Project in space group P2_1/c, lies 75 meV per atom below the crystal.", "Without spin–orbit coupling, a wide gap in r²SCAN of an oxide of Bi is typically within about 10% of the measured edge of absorption."]}, "run_times": {"this_property": ["r²SCAN relaxation in a fixed cell, 11 runs (17 atoms, 140 k-points): from 38 s (4 steps) to 3.1 min (8 steps) on 16 vCPUs (Intel Xeon), summing to 21 min.", "r²SCAN single point with band energies, 3 runs (17 atoms, 32 k-points, bands at 76 k-points): 11 to 31 s each on 16 vCPUs, summing to 57 s.", "Together these used 5.9 vCPU-hours."]}}